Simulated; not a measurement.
{"formula": "In2Rh2O7", "space_group": "Fd-3m", "property": "orbital make-up of the electronic states", "method": {"name": "r²SCAN, with Löwdin's projections of the states", "program": "our DFT code", "known_error": "In our tests on 61 crystals, our DFT code and VASP agreed within 0.05 eV on a centre and 1 point on a share nine times in ten, but another choice of orbitals often changes a share by 10 to 60% of itself, and typically moves a centre by 0.1 eV, or by 0.3 for an early metal's d and 0.7 for a metal's p."}, "notes": ["Our DFT code projects the states on free atoms' orbitals, made orthogonal by Löwdin's method, and our own script averages over energy, so counts and shares are approximate.", "A shell's centre is the mean energy of the middle 80% of its filled states, over all its element's atoms, and its marks are the means around their 10% and 90% points. Its count includes its share of the bonds, so a formally empty shell has one too.", "What a shell has below the lowest energy that is counted, as in the 2s bands of N, O and F, is left out, so its count can be short.", "Energies are from the Fermi level, and states are counted down to −12 eV, or −17 for In 5s. A shell may have gaps between its marks, so its centre is a mean and needn't be a level. Weight in a distant band can pull a mark far out, and the centre too.", "Densities of states are of both spins, and are converged to about 5%, except beside narrow peaks and in dips. Those at the Fermi level are averaged over about 0.1 eV, so beside a steep edge they take in its tail.", "The rest of the states lies in shells that aren't named, such as most elements' outer s, or in no orbital, as between the atoms. Most metals' empty p shells aren't projected on, so their neighbours' counts and shares take in part of that weight.", "These states are calculated without spin–orbit coupling, which would split In 5p.", "The remaining notes are on the crystal's structure and ground state.", "Without a U, r²SCAN can turn an insulating oxide or halide with moments into a metal.", "r²SCAN can give a metal moments that are too large, or that the real one lacks, and can choose the wrong order."], "caution": "The crystal's structure or ground state is in some doubt; see the notes after the results.", "structure": {"origin_choice": 2, "cell": {"a": 9.948}, "sites": [["In", "16c", 0, 0, 0], ["Rh", "16d", 0.5, 0.5, 0.5], ["O", "8a", 0.125, 0.125, 0.125], ["O", "48f", 0.4125, 0.125, 0.125]], "relaxed_in": "r²SCAN", "starting_structure": "a calculated one from the Alexandria database"}, "values": {"filled_shells": {"In 5s": {"electrons_per_atom": 0.6, "centre_eV": -5.58, "lower_mark_eV": -7.2, "upper_mark_eV": -1.4}, "In 5p": {"electrons_per_atom": 0.7, "centre_eV": -4.35, "lower_mark_eV": -6.7, "upper_mark_eV": -1.0}, "Rh 4d": {"electrons_per_atom": 6.9, "centre_eV": -3.21, "lower_mark_eV": -6.9, "upper_mark_eV": -0.6}, "O 2p": {"electrons_per_atom": 4.8, "centre_eV": -3.84, "lower_mark_eV": -6.7, "upper_mark_eV": -1.3}}, "states_at_the_fermi_level_per_eV_per_atom": 0.38, "mean_states_per_eV_per_atom_in_ranges_from_the_fermi_level": {"−1.5 to 0 eV": 0.62, "−0.3 to 0 eV": 0.25, "0 to 0.3 eV": 0.52, "0 to 1.5 eV": 0.12}, "shares_at_the_fermi_level_percent": {"Rh 4d": 58, "O 2p": 33, "In 5s": 4, "In 5p": 3, "the rest": 2}, "states_at_the_fermi_level_per_eV_per_atom_of_its_element": {"In 5s": 0.081, "In 5p": 0.059, "Rh 4d": 1.23, "O 2p": 0.2}}, "ground_state": {"method": "r²SCAN", "program": "our DFT code", "energy_above_hull_meV_per_atom": 41, "magnetic_order": "ferromagnetic"}, "notes_on_the_results": {"notes": ["Within 1.5 eV of the Fermi level the density of states, per eV and atom and averaged over about 0.1 eV, is highest (1.20) at −0.70 eV. It stays above half of that from −1.08 to −0.53 eV. Within 1.5 eV of the Fermi level it is lowest (0.000) at +1.40 eV.", "The remaining notes are on the crystal's structure and ground state.", "The Rh ions lie on a symmetry axis and, by a rough count from the net moment, may have their d level partly filled. Uniform strains that split it led to no clearly lower state, but no run started from a Jahn–Teller distortion that alternates from ion to ion. So r²SCAN could have missed a gap that needs such a distortion, or an order of the orbitals or charges.", "The ground state leaves out spin–orbit coupling, which is strong on Rh, and can change or remove the moments, and with them the order and any gap."]}, "run_times": {"this_property": ["Our DFT code, r²SCAN single point with density of states (22 atoms, 6×6×6 k-mesh, 12×12×12 k-mesh for the density of states, spin-polarised): 55 s on 16 vCPUs (Intel Xeon)."]}}